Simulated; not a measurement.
{"material": "amorphous Zr₀.₈P₀.₂O₁.₂₈N₀.₅₅ on GaN", "family": "amorphous insulators on GaN and silicon carbide", "design": {"channel": "GaN", "host": "Zr", "guest": "P", "share": 0.2, "nitrogen": 0.3}, "what": "one periodic stack of amorphous Zr₀.₈P₀.₂O₁.₂₈N₀.₅₅ and GaN(0001), with two interfaces", "formula": "Ga120Zr32H18N144O57P8", "method": "Quenched from the melt with the learned potential PET-MAD, and partly relaxed in r²SCAN with the channel's inner planes held. The barriers use this stack's line-up, HSE06 edges for the channel, and dielectric-dependent PBE0 edges for the vibrating glass. The channel is two mirrored halves, whose backs are capped with hydrogen and face each other across a gap.", "check_against_measurements": {"summary": "Barriers for holes were compared with 18 photoemission values from three groups, mostly of simple oxides on GaN. A change of insulator within one group's values was 0.63 eV off, against 1.03 eV for predicting no change, but among the metal oxides alone it was hardly better than predicting no change. Barriers for electrons failed the same check (1.6 eV off, no better than no change), and oxynitrides, the interface's own dipole and the other properties are unchecked.", "properties": {"barrier for holes": {"bar": "missed, with an error in a change of 0.63 eV, where 0.5 was allowed and predicting no change gives 1.03", "least_change_taken_as_resolved": "0.65 eV"}}, "failed": {"barrier for electrons": "an error in a change of 1.63 eV, against a bar of 0.50 and 1.60 for predicting no change"}}, "known_limit": "Against 12 measured cases on GaN and SiC, ten of this method's conduction edges were within about 0.8 eV, as often high as low. MgO's was about 3 eV too low, and that of an oxide of Al and Ti 1.5 eV too high. So a change in the barrier for electrons between insulators was no better than predicting none.", "caveats": ["By our own rule, a cell is partly crystallised if its cations' strongest Bragg peak is over half a perfect crystal's. Glassy ones have 0.15 to 0.4 of it, and some lie between.", "The hybrid's gaps of these glasses can miss those of real films by about 2 eV either way. Silica's is 9.9 eV against a measured 8.9 (Afanas'ev and Stesmans, 2000), and MgO's barriers on GaN are 2.3 eV for holes and 0.1 for electrons, against a measured 1.2 and 2.8 (Supardan and colleagues, 2019)."], "against_photoemission": "This very pair wasn't compared. In the check's ZrO₂ on GaN, the insulator's conduction edge over the channel's valence edge is 0.32 eV below one group's measured value, and the barrier for holes is 0.75 eV above one group's measured value. Nitrogen moves the valence edge, and this design may miss by another amount.", "quench_ps": 13.8, "partly_crystallised": false, "strongest_bragg_peak_of_the_cations": 0.247, "barriers_ev": {"electrons": 1.26, "holes": 0.02}, "r2scan_gap_at_one_k_point_ev": 2.087, "largest_force_left_ev_angstrom": 0.373, "structure_from_learned_potential": {"lattice_angstrom": [[9.567, 5.524, 0.0], [-9.567, 5.524, 0.0], [0.0, 0.0, 45.729]], "sites_fractional": [["Ga", 0.9992, 0.4961, 0.6172], ["Ga", 0.1663, 0.8312, 0.6124], ["Ga", 0.9978, 0.9987, 0.6096], ["Ga", 0.1705, 0.3317, 0.6148], ["Ga", 0.336, 0.665, 0.6137], ["Ga", 0.3304, 0.1624, 0.6106], ["Ga", 0.5031, 0.5023, 0.6159], ["Ga", 0.6665, 0.8341, 0.6086], ["Ga", 0.4988, 0.9976, 0.6129], ["Ga", 0.6577, 0.327, 0.6159], ["Ga", 0.8331, 0.6728, 0.6165], ["Ga", 0.8339, 0.1616, 0.6149], ["N", 0.1648, 0.6618, 0.6002], ["N", 0.3328, 0.9964, 0.5981], ["N", 0.1658, 0.1657, 0.599], ["N", 0.3353, 0.4975, 0.6004], ["N", 0.4978, 0.8331, 0.5986], ["N", 0.4971, 0.3339, 0.5998], ["N", 0.6678, 0.6654, 0.5994], ["N", 0.8337, 0.0018, 0.5968], ["N", 0.6684, 0.1663, 0.6008], ["N", 0.8297, 0.4991, 0.6037], ["N", 0.9987, 0.8305, 0.5994], ["N", 0.0014, 0.3308, 0.6014], ["Ga", 0.1662, 0.6652, 0.5573], ["Ga", 0.3333, 0.999, 0.556], ["Ga", 0.1669, 0.1675, 0.5561], ["Ga", 0.334, 0.4995, 0.5574], ["Ga", 0.4988, 0.8333, 0.5561], ["Ga", 0.5004, 0.3345, 0.557], ["Ga", 0.667, 0.6652, 0.5567], ["Ga", 0.8335, 0.0014, 0.5552], ["Ga", 0.6674, 0.167, 0.5574], ["Ga", 0.8332, 0.5, 0.5586], ["Ga", 0.9993, 0.8318, 0.5565], ["Ga", 0.0004, 0.3332, 0.5578], ["N", 0.0, 0.5, 0.5428], ["N", 0.1667, 0.8333, 0.5428], ["N", 0.0, 0.0, 0.5428], ["N", 0.1667, 0.3333, 0.5428], ["N", 0.3333, 0.6667, 0.5428], ["N", 0.3333, 0.1667, 0.5428], ["N", 0.5, 0.5, 0.5428], ["N", 0.6667, 0.8333, 0.5428], ["N", 0.5, 0.0, 0.5428], ["N", 0.6667, 0.3333, 0.5428], ["N", 0.8333, 0.6667, 0.5428], ["N", 0.8333, 0.1667, 0.5428], ["Ga", 0.0, 0.5, 0.5], ["Ga", 0.1667, 0.8333, 0.5], ["Ga", 0.0, 0.0, 0.5], ["Ga", 0.1667, 0.3333, 0.5], ["Ga", 0.3333, 0.6667, 0.5], ["Ga", 0.3333, 0.1667, 0.5], ["Ga", 0.5, 0.5, 0.5], ["Ga", 0.6667, 0.8333, 0.5], ["Ga", 0.5, 0.0, 0.5], ["Ga", 0.6667, 0.3333, 0.5], ["Ga", 0.8333, 0.6667, 0.5], ["Ga", 0.8333, 0.1667, 0.5], ["N", 0.1667, 0.6667, 0.486], ["N", 0.3333, 1.0, 0.486], ["N", 0.1667, 0.1667, 0.486], ["N", 0.3333, 0.5, 0.486], ["N", 0.5, 0.8333, 0.486], ["N", 0.5, 0.3333, 0.486], ["N", 0.6667, 0.6667, 0.486], ["N", 0.8333, 1.0, 0.486], ["N", 0.6667, 0.1667, 0.486], ["N", 0.8333, 0.5, 0.486], ["N", 0.0, 0.8333, 0.486], ["N", 1.0, 0.3333, 0.486], ["Ga", 0.1667, 0.6667, 0.4432], ["Ga", 0.3333, 1.0, 0.4432], ["Ga", 0.1667, 0.1667, 0.4432], ["Ga", 0.3333, 0.5, 0.4432], ["Ga", 0.5, 0.8333, 0.4432], ["Ga", 0.5, 0.3333, 0.4432], ["Ga", 0.6667, 0.6667, 0.4432], ["Ga", 0.8333, 1.0, 0.4432], ["Ga", 0.6667, 0.1667, 0.4432], ["Ga", 0.8333, 0.5, 0.4432], ["Ga", 0.0, 0.8333, 0.4432], ["Ga", 1.0, 0.3333, 0.4432], ["N", 0.0, 0.5, 0.4292], ["N", 0.1667, 0.8333, 0.4292], ["N", 0.0, 0.0, 0.4292], ["N", 0.1667, 0.3333, 0.4292], ["N", 0.3333, 0.6667, 0.4292], ["N", 0.3333, 0.1667, 0.4292], ["N", 0.5, 0.5, 0.4292], ["N", 0.6667, 0.8333, 0.4292], ["N", 0.5, 0.0, 0.4292], ["N", 0.6667, 0.3333, 0.4292], ["N", 0.8333, 0.6667, 0.4292], ["N", 0.8333, 0.1667, 0.4292], ["Ga", 0.0, 0.5, 0.3864], ["Ga", 0.1667, 0.8333, 0.3864], ["Ga", 0.0, 0.0, 0.3864], ["Ga", 0.1667, 0.3333, 0.3864], ["Ga", 0.3333, 0.6667, 0.3864], ["Ga", 0.3333, 0.1667, 0.3864], ["Ga", 0.5, 0.5, 0.3864], ["Ga", 0.6667, 0.8333, 0.3864], ["Ga", 0.5, 0.0, 0.3864], ["Ga", 0.6667, 0.3333, 0.3864], ["Ga", 0.8333, 0.6667, 0.3864], ["Ga", 0.8333, 0.1667, 0.3864], ["N", 0.1667, 0.6667, 0.3724], ["N", 0.3333, 1.0, 0.3724], ["N", 0.1667, 0.1667, 0.3724], ["N", 0.3333, 0.5, 0.3724], ["N", 0.5, 0.8333, 0.3724], ["N", 0.5, 0.3333, 0.3724], ["N", 0.6667, 0.6667, 0.3724], ["N", 0.8333, 1.0, 0.3724], ["N", 0.6667, 0.1667, 0.3724], ["N", 0.8333, 0.5, 0.3724], ["N", 0.0, 0.8333, 0.3724], ["N", 1.0, 0.3333, 0.3724], ["H", 0.3333, 1.0, 0.3501], ["H", 0.1667, 0.1667, 0.3501], ["H", 0.3333, 0.5, 0.3501], ["H", 0.5, 0.8333, 0.3501], ["H", 0.6667, 0.6667, 0.3501], ["H", 0.6667, 0.1667, 0.3501], ["H", 0.8333, 0.5, 0.3501], ["H", 0.0, 0.8333, 0.3501], ["H", 1.0, 0.3333, 0.3501], ["Ga", 0.0062, 0.5008, 0.9994], ["Ga", 0.1662, 0.8327, 0.9977], ["Ga", 0.0077, 0.0003, 0.002], ["Ga", 0.1695, 0.3359, 0.0025], ["Ga", 0.3398, 0.6717, 0.9981], ["Ga", 0.3362, 0.1696, 0.0011], ["Ga", 0.5025, 0.5012, 0.0006], ["Ga", 0.6703, 0.8346, 0.0012], ["Ga", 0.5003, 0.0061, 0.9988], ["Ga", 0.6768, 0.3352, 0.9987], ["Ga", 0.8374, 0.6654, 0.0015], ["Ga", 0.8358, 0.1657, 0.0023], ["N", 0.172, 0.6673, 0.013], ["N", 0.3319, 0.0011, 0.0134], ["N", 0.172, 0.1695, 0.0152], ["N", 0.3394, 0.507, 0.0146], ["N", 0.5033, 0.839, 0.0126], ["N", 0.5075, 0.3352, 0.013], ["N", 0.6685, 0.6662, 0.0137], ["N", 0.8376, 0.9995, 0.0148], ["N", 0.6681, 0.1661, 0.014], ["N", 0.839, 0.4975, 0.0144], ["N", 0.0032, 0.8324, 0.0149], ["N", 0.0019, 0.3341, 0.0146], ["Ga", 0.1675, 0.6668, 0.056], ["Ga", 0.3325, 0.9995, 0.0564], ["Ga", 0.1675, 0.1669, 0.0576], ["Ga", 0.3347, 0.5021, 0.057], ["Ga", 0.4997, 0.834, 0.0562], ["Ga", 0.5015, 0.3337, 0.0565], ["Ga", 0.667, 0.6664, 0.0569], ["Ga", 0.834, 0.9998, 0.0573], ["Ga", 0.6661, 0.1665, 0.0567], ["Ga", 0.8342, 0.499, 0.0568], ["Ga", 0.0011, 0.8331, 0.057], ["Ga", 0.0003, 0.3342, 0.0572], ["N", 0.0, 0.5, 0.0708], ["N", 0.1667, 0.8333, 0.0708], ["N", 0.0, 0.0, 0.0708], ["N", 0.1667, 0.3333, 0.0708], ["N", 0.3333, 0.6667, 0.0708], ["N", 0.3333, 0.1667, 0.0708], ["N", 0.5, 0.5, 0.0708], ["N", 0.6667, 0.8333, 0.0708], ["N", 0.5, 0.0, 0.0708], ["N", 0.6667, 0.3333, 0.0708], ["N", 0.8333, 0.6667, 0.0708], ["N", 0.8333, 0.1667, 0.0708], ["Ga", 0.0, 0.5, 0.1136], ["Ga", 0.1667, 0.8333, 0.1136], ["Ga", 0.0, 0.0, 0.1136], ["Ga", 0.1667, 0.3333, 0.1136], ["Ga", 0.3333, 0.6667, 0.1136], ["Ga", 0.3333, 0.1667, 0.1136], ["Ga", 0.5, 0.5, 0.1136], ["Ga", 0.6667, 0.8333, 0.1136], ["Ga", 0.5, 0.0, 0.1136], ["Ga", 0.6667, 0.3333, 0.1136], ["Ga", 0.8333, 0.6667, 0.1136], ["Ga", 0.8333, 0.1667, 0.1136], ["N", 0.1667, 0.6667, 0.1276], ["N", 0.3333, 1.0, 0.1276], ["N", 0.1667, 0.1667, 0.1276], ["N", 0.3333, 0.5, 0.1276], ["N", 0.5, 0.8333, 0.1276], ["N", 0.5, 0.3333, 0.1276], ["N", 0.6667, 0.6667, 0.1276], ["N", 0.8333, 1.0, 0.1276], ["N", 0.6667, 0.1667, 0.1276], ["N", 0.8333, 0.5, 0.1276], ["N", 0.0, 0.8333, 0.1276], ["N", 1.0, 0.3333, 0.1276], ["Ga", 0.1667, 0.6667, 0.1704], ["Ga", 0.3333, 1.0, 0.1704], ["Ga", 0.1667, 0.1667, 0.1704], ["Ga", 0.3333, 0.5, 0.1704], ["Ga", 0.5, 0.8333, 0.1704], ["Ga", 0.5, 0.3333, 0.1704], ["Ga", 0.6667, 0.6667, 0.1704], ["Ga", 0.8333, 1.0, 0.1704], ["Ga", 0.6667, 0.1667, 0.1704], ["Ga", 0.8333, 0.5, 0.1704], ["Ga", 0.0, 0.8333, 0.1704], ["Ga", 1.0, 0.3333, 0.1704], ["N", 0.0, 0.5, 0.1844], ["N", 0.1667, 0.8333, 0.1844], ["N", 0.0, 0.0, 0.1844], ["N", 0.1667, 0.3333, 0.1844], ["N", 0.3333, 0.6667, 0.1844], ["N", 0.3333, 0.1667, 0.1844], ["N", 0.5, 0.5, 0.1844], ["N", 0.6667, 0.8333, 0.1844], ["N", 0.5, 0.0, 0.1844], ["N", 0.6667, 0.3333, 0.1844], ["N", 0.8333, 0.6667, 0.1844], ["N", 0.8333, 0.1667, 0.1844], ["Ga", 0.0, 0.5, 0.2272], ["Ga", 0.1667, 0.8333, 0.2272], ["Ga", 0.0, 0.0, 0.2272], ["Ga", 0.1667, 0.3333, 0.2272], ["Ga", 0.3333, 0.6667, 0.2272], ["Ga", 0.3333, 0.1667, 0.2272], ["Ga", 0.5, 0.5, 0.2272], ["Ga", 0.6667, 0.8333, 0.2272], ["Ga", 0.5, 0.0, 0.2272], ["Ga", 0.6667, 0.3333, 0.2272], ["Ga", 0.8333, 0.6667, 0.2272], ["Ga", 0.8333, 0.1667, 0.2272], ["N", 0.1667, 0.6667, 0.2412], ["N", 0.3333, 1.0, 0.2412], ["N", 0.1667, 0.1667, 0.2412], ["N", 0.3333, 0.5, 0.2412], ["N", 0.5, 0.8333, 0.2412], ["N", 0.5, 0.3333, 0.2412], ["N", 0.6667, 0.6667, 0.2412], ["N", 0.8333, 1.0, 0.2412], ["N", 0.6667, 0.1667, 0.2412], ["N", 0.8333, 0.5, 0.2412], ["N", 0.0, 0.8333, 0.2412], ["N", 1.0, 0.3333, 0.2412], ["H", 0.3333, 1.0, 0.2635], ["H", 0.1667, 0.1667, 0.2635], ["H", 0.3333, 0.5, 0.2635], ["H", 0.5, 0.8333, 0.2635], ["H", 0.6667, 0.6667, 0.2635], ["H", 0.6667, 0.1667, 0.2635], ["H", 0.8333, 0.5, 0.2635], ["H", 0.0, 0.8333, 0.2635], ["H", 1.0, 0.3333, 0.2635], ["O", 0.3614, 0.0325, 0.9062], ["Zr", 0.3317, 0.8616, 0.9308], ["O", 0.5217, 0.6433, 0.7458], ["N", 0.8189, 0.9055, 0.6941], ["N", 0.0116, 0.4853, 0.6588], ["O", 0.1999, 0.4085, 0.8486], ["O", 0.8376, 0.2384, 0.8548], ["O", 0.3621, 0.6891, 0.9556], ["N", 0.7597, 0.8802, 0.9021], ["O", 0.187, 0.6811, 0.9078], ["O", 0.5585, 0.8491, 0.7049], ["N", 0.5231, 0.8893, 0.9095], ["Zr", 0.5543, 0.7388, 0.924], ["Zr", 0.6886, 0.021, 0.8852], ["Zr", 0.7739, 0.1121, 0.8132], ["N", 0.5275, 0.6096, 0.8435], ["O", 0.8618, 0.4796, 0.9088], ["O", 0.0206, 0.5582, 0.8511], ["P", 0.7971, 0.7615, 0.8914], ["Zr", 0.7232, 0.9578, 0.734], ["O", 0.5162, 0.1568, 0.8464], ["Zr", 0.4195, 0.9093, 0.7161], ["N", 0.5781, 0.0573, 0.7446], ["Zr", 0.7489, 0.2759, 0.7449], ["O", 0.474, 0.0291, 0.959], ["O", 0.6854, 0.1986, 0.9059], ["Zr", 0.4638, 0.4716, 0.8815], ["Zr", 0.3188, 0.3748, 0.8101], ["P", 0.2218, 0.3022, 0.6883], ["N", 0.8416, 0.13, 0.6574], ["Zr", 0.6501, 0.5653, 0.7533], ["O", 0.915, 0.1477, 0.7829], ["Zr", 0.3321, 0.6001, 0.7537], ["O", 0.7085, 0.4441, 0.8424], ["O", 0.02, 0.4873, 0.9571], ["O", 0.779, 0.3647, 0.7027], ["O", 0.2965, 0.6301, 0.71], ["O", 0.0163, 0.0061, 0.9618], ["O", 0.403, 0.3238, 0.8455], ["Zr", 0.0213, 0.9694, 0.8413], ["O", 0.2344, 0.0345, 0.7482], ["N", 0.3538, 0.6699, 0.6547], ["N", 0.4141, 0.1072, 0.6994], ["N", 0.0567, 0.3997, 0.9002], ["P", 0.8348, 0.7619, 0.6897], ["O", 0.2206, 0.9888, 0.8384], ["N", 0.8401, 0.1583, 0.723], ["O", 0.4796, 0.0117, 0.6544], ["N", 0.1772, 0.1527, 0.7028], ["O", 0.9733, 0.3961, 0.7515], ["Zr", 0.2359, 0.0393, 0.7919], ["P", 0.8804, 0.8236, 0.7784], ["O", 0.8906, 0.1433, 0.9076], ["Zr", 0.5718, 0.2792, 0.8109], ["O", 0.3193, 0.1172, 0.6512], ["N", 0.8544, 0.7791, 0.8583], ["Zr", 0.2036, 0.5033, 0.9313], ["Zr", 0.8436, 0.4165, 0.867], ["O", 0.686, 0.841, 0.9603], ["O", 0.9691, 0.989, 0.65], ["O", 0.1599, 0.8234, 0.6529], ["Zr", 0.3517, 0.1328, 0.8685], ["Zr", 0.6174, 0.4301, 0.6904], ["O", 0.6414, 0.9476, 0.8448], ["Zr", 0.4706, 0.6391, 0.6846], ["O", 0.4703, 0.4806, 0.9586], ["Zr", 0.9127, 0.3069, 0.6844], ["N", 0.1966, 0.3494, 0.9622], ["Zr", 0.4982, 0.7612, 0.823], ["P", 0.462, 0.1366, 0.6655], ["O", 0.3935, 0.2466, 0.784], ["Zr", 0.1724, 0.9659, 0.687], ["Zr", 0.8702, 0.3104, 0.9305], ["O", 0.5372, 0.5336, 0.656], ["O", 0.3547, 0.5825, 0.7977], ["Zr", 0.3588, 0.232, 0.7337], ["N", 0.6495, 0.6202, 0.8988], ["O", 0.6914, 0.8635, 0.6483], ["O", 0.3516, 0.2201, 0.9579], ["O", 0.4277, 0.0259, 0.7927], ["N", 0.6101, 0.9309, 0.789], ["N", 0.0157, 0.899, 0.7975], ["N", 0.1627, 0.8098, 0.9573], ["Zr", 0.184, 0.6627, 0.6742], ["O", 0.9235, 0.7842, 0.9108], ["O", 0.1112, 0.3425, 0.7018], ["Zr", 0.985, 0.6663, 0.935], ["O", 0.2067, 0.313, 0.6548], ["O", 0.1696, 0.1754, 0.8105], ["O", 0.6938, 0.3162, 0.9582], ["O", 0.8432, 0.1579, 0.9616], ["O", 0.4927, 0.3058, 0.8982], ["O", 0.3721, 0.5897, 0.8993], ["Zr", 0.5302, 0.2016, 0.9302], ["Zr", 0.0294, 0.258, 0.7494], ["N", 0.7104, 0.6338, 0.7072], ["N", 0.3803, 0.4041, 0.7011], ["O", 0.8574, 0.6832, 0.7651], ["O", 0.8451, 0.6377, 0.963], ["O", 0.2443, 0.3716, 0.7611], ["N", 0.5854, 0.3715, 0.7355], ["O", 0.8306, 0.7038, 0.658], ["O", 0.3424, 0.7481, 0.845], ["O", 0.8609, 0.906, 0.7534], ["O", 0.9813, 0.8094, 0.7018], ["P", 0.3287, 0.3453, 0.9493], ["O", 0.1374, 0.1228, 0.8746], ["Zr", 0.865, 0.0003, 0.941], ["Zr", 0.7023, 0.6212, 0.8302], ["Zr", 0.1998, 0.5895, 0.8672], ["N", 0.3736, 0.8133, 0.7584], ["O", 0.921, 0.0795, 0.8416], ["O", 0.7438, 0.7711, 0.7979], ["Zr", 0.0409, 0.2388, 0.8708], ["P", 0.8306, 0.9792, 0.6628], ["N", 0.5902, 0.2842, 0.6559], ["P", 0.4955, 0.9579, 0.7732], ["N", 0.7211, 0.2543, 0.7922], ["O", 0.3052, 0.3556, 0.9165], ["O", 0.594, 0.4813, 0.7953], ["O", 0.2188, 0.8229, 0.7048]]}, "structure_after_r2scan": {"lattice_angstrom": [[9.567, 5.524, 0.0], [-9.567, 5.524, 0.0], [0.0, 0.0, 45.729]], "sites_fractional": [["Ga", 0.9973, 0.4963, 0.6169], ["Ga", 0.1641, 0.832, 0.6126], ["Ga", 0.9959, 0.9988, 0.61], ["Ga", 0.1676, 0.3324, 0.6152], ["Ga", 0.3348, 0.6656, 0.6148], ["Ga", 0.3286, 0.1632, 0.6106], ["Ga", 0.4997, 0.5022, 0.6167], ["Ga", 0.6649, 0.8341, 0.6091], ["Ga", 0.497, 0.9978, 0.6128], ["Ga", 0.6554, 0.3276, 0.6155], ["Ga", 0.8304, 0.6729, 0.6168], ["Ga", 0.8327, 0.1621, 0.6144], ["N", 0.1641, 0.6631, 0.6003], ["N", 0.3313, 0.997, 0.5981], ["N", 0.1639, 0.1663, 0.5992], ["N", 0.3327, 0.4978, 0.6006], ["N", 0.4966, 0.8335, 0.5988], ["N", 0.4946, 0.3345, 0.5996], ["N", 0.6652, 0.6652, 0.5997], ["N", 0.8324, 0.0016, 0.5967], ["N", 0.6667, 0.1664, 0.6005], ["N", 0.8275, 0.5, 0.6034], ["N", 0.9961, 0.8307, 0.5994], ["N", 0.9996, 0.331, 0.6009], ["Ga", 0.1663, 0.6655, 0.5576], ["Ga", 0.3331, 0.999, 0.5561], ["Ga", 0.1665, 0.1677, 0.5564], ["Ga", 0.3338, 0.4996, 0.5577], ["Ga", 0.4984, 0.8332, 0.5563], ["Ga", 0.5001, 0.3348, 0.5571], ["Ga", 0.6666, 0.6651, 0.557], ["Ga", 0.8334, 0.0012, 0.5553], ["Ga", 0.6672, 0.167, 0.5574], ["Ga", 0.8328, 0.5004, 0.5587], ["Ga", 0.9989, 0.8318, 0.5567], ["Ga", 0.0003, 0.3333, 0.5578], ["N", 0.0, 0.5, 0.5428], ["N", 0.1667, 0.8333, 0.5428], ["N", 0.0, 0.0, 0.5428], ["N", 0.1667, 0.3333, 0.5428], ["N", 0.3333, 0.6667, 0.5428], ["N", 0.3333, 0.1667, 0.5428], ["N", 0.5, 0.5, 0.5428], ["N", 0.6667, 0.8333, 0.5428], ["N", 0.5, 0.0, 0.5428], ["N", 0.6667, 0.3333, 0.5428], ["N", 0.8333, 0.6667, 0.5428], ["N", 0.8333, 0.1667, 0.5428], ["Ga", 0.0, 0.5, 0.5], ["Ga", 0.1667, 0.8333, 0.5], ["Ga", 0.0, 0.0, 0.5], ["Ga", 0.1667, 0.3333, 0.5], ["Ga", 0.3333, 0.6667, 0.5], ["Ga", 0.3333, 0.1667, 0.5], ["Ga", 0.5, 0.5, 0.5], ["Ga", 0.6667, 0.8333, 0.5], ["Ga", 0.5, 0.0, 0.5], ["Ga", 0.6667, 0.3333, 0.5], ["Ga", 0.8333, 0.6667, 0.5], ["Ga", 0.8333, 0.1667, 0.5], ["N", 0.1667, 0.6667, 0.486], ["N", 0.3333, 1.0, 0.486], ["N", 0.1667, 0.1667, 0.486], ["N", 0.3333, 0.5, 0.486], ["N", 0.5, 0.8333, 0.486], ["N", 0.5, 0.3333, 0.486], ["N", 0.6667, 0.6667, 0.486], ["N", 0.8333, 1.0, 0.486], ["N", 0.6667, 0.1667, 0.486], ["N", 0.8333, 0.5, 0.486], ["N", 0.0, 0.8333, 0.486], ["N", 1.0, 0.3333, 0.486], ["Ga", 0.1667, 0.6667, 0.4432], ["Ga", 0.3333, 1.0, 0.4432], ["Ga", 0.1667, 0.1667, 0.4432], ["Ga", 0.3333, 0.5, 0.4432], ["Ga", 0.5, 0.8333, 0.4432], ["Ga", 0.5, 0.3333, 0.4432], ["Ga", 0.6667, 0.6667, 0.4432], ["Ga", 0.8333, 1.0, 0.4432], ["Ga", 0.6667, 0.1667, 0.4432], ["Ga", 0.8333, 0.5, 0.4432], ["Ga", 0.0, 0.8333, 0.4432], ["Ga", 1.0, 0.3333, 0.4432], ["N", 0.0, 0.5, 0.4292], ["N", 0.1667, 0.8333, 0.4292], ["N", 0.0, 0.0, 0.4292], ["N", 0.1667, 0.3333, 0.4292], ["N", 0.3333, 0.6667, 0.4292], ["N", 0.3333, 0.1667, 0.4292], ["N", 0.5, 0.5, 0.4292], ["N", 0.6667, 0.8333, 0.4292], ["N", 0.5, 0.0, 0.4292], ["N", 0.6667, 0.3333, 0.4292], ["N", 0.8333, 0.6667, 0.4292], ["N", 0.8333, 0.1667, 0.4292], ["Ga", 0.0, 0.5, 0.3864], ["Ga", 0.1667, 0.8333, 0.3864], ["Ga", 0.0, 0.0, 0.3864], ["Ga", 0.1667, 0.3333, 0.3864], ["Ga", 0.3333, 0.6667, 0.3864], ["Ga", 0.3333, 0.1667, 0.3864], ["Ga", 0.5, 0.5, 0.3864], ["Ga", 0.6667, 0.8333, 0.3864], ["Ga", 0.5, 0.0, 0.3864], ["Ga", 0.6667, 0.3333, 0.3864], ["Ga", 0.8333, 0.6667, 0.3864], ["Ga", 0.8333, 0.1667, 0.3864], ["N", 0.1667, 0.6667, 0.3724], ["N", 0.3333, 1.0, 0.3724], ["N", 0.1667, 0.1667, 0.3724], ["N", 0.3333, 0.5, 0.3724], ["N", 0.5, 0.8333, 0.3724], ["N", 0.5, 0.3333, 0.3724], ["N", 0.6667, 0.6667, 0.3724], ["N", 0.8333, 1.0, 0.3724], ["N", 0.6667, 0.1667, 0.3724], ["N", 0.8333, 0.5, 0.3724], ["N", 0.0, 0.8333, 0.3724], ["N", 1.0, 0.3333, 0.3724], ["H", 0.3333, 1.0, 0.3501], ["H", 0.1667, 0.1667, 0.3501], ["H", 0.3333, 0.5, 0.3501], ["H", 0.5, 0.8333, 0.3501], ["H", 0.6667, 0.6667, 0.3501], ["H", 0.6667, 0.1667, 0.3501], ["H", 0.8333, 0.5, 0.3501], ["H", 0.0, 0.8333, 0.3501], ["H", 1.0, 0.3333, 0.3501], ["Ga", 0.0044, 0.5008, 0.9995], ["Ga", 0.1647, 0.8323, 0.9967], ["Ga", 0.0066, 0.0009, 0.0014], ["Ga", 0.1704, 0.3362, 0.9995], ["Ga", 0.3395, 0.674, 0.9982], ["Ga", 0.3358, 0.1695, 0.0022], ["Ga", 0.5014, 0.4999, 0.0002], ["Ga", 0.6697, 0.836, 0.0012], ["Ga", 0.499, 0.0068, 0.9975], ["Ga", 0.6733, 0.3353, 0.9987], ["Ga", 0.8363, 0.6662, 0.001], ["Ga", 0.8348, 0.1667, 0.0019], ["N", 0.1706, 0.6675, 0.013], ["N", 0.3313, 0.0002, 0.0133], ["N", 0.1706, 0.1711, 0.0148], ["N", 0.3379, 0.5063, 0.0137], ["N", 0.5032, 0.8411, 0.0127], ["N", 0.5067, 0.3363, 0.0139], ["N", 0.6669, 0.6664, 0.0135], ["N", 0.8373, 0.0008, 0.0147], ["N", 0.6667, 0.1663, 0.0137], ["N", 0.8376, 0.4979, 0.0142], ["N", 0.0024, 0.8331, 0.0145], ["N", 0.0037, 0.3345, 0.0138], ["Ga", 0.1673, 0.667, 0.0559], ["Ga", 0.3325, 0.999, 0.0562], ["Ga", 0.167, 0.1676, 0.0571], ["Ga", 0.3338, 0.5014, 0.0563], ["Ga", 0.4997, 0.8346, 0.056], ["Ga", 0.5017, 0.3342, 0.0567], ["Ga", 0.6666, 0.6663, 0.0566], ["Ga", 0.8341, 0.0001, 0.0571], ["Ga", 0.6656, 0.1662, 0.0564], ["Ga", 0.8339, 0.4991, 0.0566], ["Ga", 0.0011, 0.8332, 0.0567], ["Ga", 0.0011, 0.3342, 0.0566], ["N", 0.0, 0.5, 0.0708], ["N", 0.1667, 0.8333, 0.0708], ["N", 0.0, 0.0, 0.0708], ["N", 0.1667, 0.3333, 0.0708], ["N", 0.3333, 0.6667, 0.0708], ["N", 0.3333, 0.1667, 0.0708], ["N", 0.5, 0.5, 0.0708], ["N", 0.6667, 0.8333, 0.0708], ["N", 0.5, 0.0, 0.0708], ["N", 0.6667, 0.3333, 0.0708], ["N", 0.8333, 0.6667, 0.0708], ["N", 0.8333, 0.1667, 0.0708], ["Ga", 0.0, 0.5, 0.1136], ["Ga", 0.1667, 0.8333, 0.1136], ["Ga", 0.0, 0.0, 0.1136], ["Ga", 0.1667, 0.3333, 0.1136], ["Ga", 0.3333, 0.6667, 0.1136], ["Ga", 0.3333, 0.1667, 0.1136], ["Ga", 0.5, 0.5, 0.1136], ["Ga", 0.6667, 0.8333, 0.1136], ["Ga", 0.5, 0.0, 0.1136], ["Ga", 0.6667, 0.3333, 0.1136], ["Ga", 0.8333, 0.6667, 0.1136], ["Ga", 0.8333, 0.1667, 0.1136], ["N", 0.1667, 0.6667, 0.1276], ["N", 0.3333, 1.0, 0.1276], ["N", 0.1667, 0.1667, 0.1276], ["N", 0.3333, 0.5, 0.1276], ["N", 0.5, 0.8333, 0.1276], ["N", 0.5, 0.3333, 0.1276], ["N", 0.6667, 0.6667, 0.1276], ["N", 0.8333, 1.0, 0.1276], ["N", 0.6667, 0.1667, 0.1276], ["N", 0.8333, 0.5, 0.1276], ["N", 0.0, 0.8333, 0.1276], ["N", 1.0, 0.3333, 0.1276], ["Ga", 0.1667, 0.6667, 0.1704], ["Ga", 0.3333, 1.0, 0.1704], ["Ga", 0.1667, 0.1667, 0.1704], ["Ga", 0.3333, 0.5, 0.1704], ["Ga", 0.5, 0.8333, 0.1704], ["Ga", 0.5, 0.3333, 0.1704], ["Ga", 0.6667, 0.6667, 0.1704], ["Ga", 0.8333, 1.0, 0.1704], ["Ga", 0.6667, 0.1667, 0.1704], ["Ga", 0.8333, 0.5, 0.1704], ["Ga", 0.0, 0.8333, 0.1704], ["Ga", 1.0, 0.3333, 0.1704], ["N", 0.0, 0.5, 0.1844], ["N", 0.1667, 0.8333, 0.1844], ["N", 0.0, 0.0, 0.1844], ["N", 0.1667, 0.3333, 0.1844], ["N", 0.3333, 0.6667, 0.1844], ["N", 0.3333, 0.1667, 0.1844], ["N", 0.5, 0.5, 0.1844], ["N", 0.6667, 0.8333, 0.1844], ["N", 0.5, 0.0, 0.1844], ["N", 0.6667, 0.3333, 0.1844], ["N", 0.8333, 0.6667, 0.1844], ["N", 0.8333, 0.1667, 0.1844], ["Ga", 0.0, 0.5, 0.2272], ["Ga", 0.1667, 0.8333, 0.2272], ["Ga", 0.0, 0.0, 0.2272], ["Ga", 0.1667, 0.3333, 0.2272], ["Ga", 0.3333, 0.6667, 0.2272], ["Ga", 0.3333, 0.1667, 0.2272], ["Ga", 0.5, 0.5, 0.2272], ["Ga", 0.6667, 0.8333, 0.2272], ["Ga", 0.5, 0.0, 0.2272], ["Ga", 0.6667, 0.3333, 0.2272], ["Ga", 0.8333, 0.6667, 0.2272], ["Ga", 0.8333, 0.1667, 0.2272], ["N", 0.1667, 0.6667, 0.2412], ["N", 0.3333, 1.0, 0.2412], ["N", 0.1667, 0.1667, 0.2412], ["N", 0.3333, 0.5, 0.2412], ["N", 0.5, 0.8333, 0.2412], ["N", 0.5, 0.3333, 0.2412], ["N", 0.6667, 0.6667, 0.2412], ["N", 0.8333, 1.0, 0.2412], ["N", 0.6667, 0.1667, 0.2412], ["N", 0.8333, 0.5, 0.2412], ["N", 0.0, 0.8333, 0.2412], ["N", 1.0, 0.3333, 0.2412], ["H", 0.3333, 1.0, 0.2635], ["H", 0.1667, 0.1667, 0.2635], ["H", 0.3333, 0.5, 0.2635], ["H", 0.5, 0.8333, 0.2635], ["H", 0.6667, 0.6667, 0.2635], ["H", 0.6667, 0.1667, 0.2635], ["H", 0.8333, 0.5, 0.2635], ["H", 0.0, 0.8333, 0.2635], ["H", 1.0, 0.3333, 0.2635], ["O", 0.3527, 0.0427, 0.9046], ["Zr", 0.3274, 0.8706, 0.9289], ["O", 0.485, 0.6282, 0.7422], ["N", 0.8163, 0.9125, 0.6946], ["N", 0.007, 0.4853, 0.6581], ["O", 0.1566, 0.4065, 0.8444], ["O", 0.7758, 0.2177, 0.8552], ["O", 0.361, 0.6963, 0.9566], ["N", 0.7589, 0.8847, 0.9025], ["O", 0.1736, 0.6798, 0.9077], ["O", 0.5495, 0.8472, 0.706], ["N", 0.5085, 0.8767, 0.9083], ["Zr", 0.5527, 0.7366, 0.9248], ["Zr", 0.6781, 0.0191, 0.8857], ["Zr", 0.7348, 0.0963, 0.8132], ["N", 0.5027, 0.606, 0.8454], ["O", 0.8518, 0.4705, 0.9095], ["O", 0.9408, 0.5191, 0.8543], ["P", 0.7956, 0.766, 0.8907], ["Zr", 0.7156, 0.968, 0.7347], ["O", 0.4873, 0.1605, 0.8434], ["Zr", 0.4138, 0.9139, 0.7147], ["N", 0.5656, 0.0515, 0.7458], ["Zr", 0.7242, 0.2741, 0.7451], ["O", 0.4689, 0.0281, 0.9575], ["O", 0.6743, 0.1934, 0.9076], ["Zr", 0.4697, 0.4707, 0.8825], ["Zr", 0.3012, 0.3903, 0.8097], ["P", 0.2058, 0.2992, 0.6889], ["N", 0.8404, 0.133, 0.6566], ["Zr", 0.6234, 0.5693, 0.7525], ["O", 0.8499, 0.1029, 0.7756], ["Zr", 0.3052, 0.6057, 0.7546], ["O", 0.6675, 0.4447, 0.8383], ["O", 0.0133, 0.4847, 0.9575], ["O", 0.7767, 0.3782, 0.702], ["O", 0.2753, 0.623, 0.7099], ["O", 0.012, 0.0066, 0.9614], ["O", 0.3632, 0.3164, 0.8474], ["Zr", 0.9879, 0.9683, 0.8363], ["O", 0.2198, 0.0286, 0.7438], ["N", 0.3489, 0.6722, 0.6557], ["N", 0.4165, 0.1125, 0.6988], ["N", 0.0626, 0.4009, 0.9006], ["P", 0.823, 0.7629, 0.69], ["O", 0.193, 0.9901, 0.8346], ["N", 0.8242, 0.1661, 0.7209], ["O", 0.4766, 0.0141, 0.654], ["N", 0.166, 0.1481, 0.7013], ["O", 0.9404, 0.3914, 0.7552], ["Zr", 0.2139, 0.0453, 0.7878], ["P", 0.845, 0.8192, 0.782], ["O", 0.8834, 0.1485, 0.9066], ["Zr", 0.5411, 0.2789, 0.8077], ["O", 0.3164, 0.1193, 0.6509], ["N", 0.8408, 0.7809, 0.857], ["Zr", 0.2006, 0.5197, 0.9321], ["Zr", 0.7473, 0.3733, 0.8705], ["O", 0.6851, 0.8465, 0.9606], ["O", 0.966, 0.9888, 0.6503], ["O", 0.1508, 0.8238, 0.6527], ["Zr", 0.3162, 0.1235, 0.8655], ["Zr", 0.6245, 0.432, 0.6906], ["O", 0.6184, 0.9393, 0.8466], ["Zr", 0.4577, 0.6295, 0.6875], ["O", 0.4729, 0.4729, 0.9584], ["Zr", 0.9028, 0.3067, 0.6837], ["N", 0.2014, 0.3512, 0.9581], ["Zr", 0.4552, 0.7553, 0.8292], ["P", 0.4587, 0.1392, 0.6647], ["O", 0.3714, 0.2489, 0.7783], ["Zr", 0.1573, 0.9612, 0.6878], ["Zr", 0.8688, 0.3132, 0.9296], ["O", 0.5258, 0.5313, 0.6567], ["O", 0.3403, 0.599, 0.7982], ["Zr", 0.3522, 0.2266, 0.7304], ["N", 0.6512, 0.6258, 0.8992], ["O", 0.6902, 0.8675, 0.6483], ["O", 0.3492, 0.2132, 0.9611], ["O", 0.3986, 0.0301, 0.79], ["N", 0.5589, 0.9184, 0.7941], ["N", 0.9996, 0.908, 0.7908], ["N", 0.1568, 0.8068, 0.9564], ["Zr", 0.1773, 0.6631, 0.6743], ["O", 0.9251, 0.787, 0.9087], ["O", 0.092, 0.3326, 0.7036], ["Zr", 0.9763, 0.6665, 0.934], ["O", 0.1901, 0.3161, 0.6557], ["O", 0.1505, 0.1831, 0.8066], ["O", 0.6791, 0.3158, 0.9584], ["O", 0.8403, 0.161, 0.9613], ["O", 0.5524, 0.3334, 0.8927], ["O", 0.3733, 0.5614, 0.9072], ["Zr", 0.5207, 0.2113, 0.9297], ["Zr", 0.0024, 0.2606, 0.7512], ["N", 0.694, 0.6358, 0.7068], ["N", 0.3623, 0.4007, 0.7021], ["O", 0.7943, 0.6566, 0.7821], ["O", 0.8393, 0.6404, 0.9624], ["O", 0.2051, 0.3886, 0.7649], ["N", 0.5812, 0.3772, 0.7354], ["O", 0.82, 0.7023, 0.6584], ["O", 0.2875, 0.7277, 0.848], ["O", 0.785, 0.8335, 0.7526], ["O", 0.967, 0.8028, 0.7026], ["P", 0.3329, 0.3382, 0.9482], ["O", 0.1065, 0.1085, 0.8717], ["Zr", 0.8629, 0.0053, 0.9407], ["Zr", 0.6792, 0.6288, 0.8281], ["Zr", 0.1236, 0.5642, 0.8666], ["N", 0.3475, 0.8166, 0.7564], ["O", 0.9007, 0.0918, 0.839], ["O", 0.7528, 0.8296, 0.8066], ["Zr", 0.0283, 0.2377, 0.8696], ["P", 0.828, 0.9823, 0.6629], ["N", 0.5884, 0.2864, 0.6552], ["P", 0.4652, 0.9528, 0.7734], ["N", 0.6902, 0.2488, 0.7915], ["O", 0.3338, 0.3103, 0.9154], ["O", 0.5303, 0.4873, 0.7943], ["O", 0.2119, 0.8244, 0.7044]]}, "definitions": "The barrier for holes is the channel's valence edge less the insulator's, and that for electrons is the insulator's conduction edge less the channel's. By our own rule, the glass's valence edge passes over one filled level for every 20 anions, which in oxides usually puts it 0.2 to 0.7 eV under the highest, and with nitrogen can put it further. Its conduction edge passes over up to as many empty levels that are spread over fewer than ten atoms.", "run_times": ["r²SCAN and HSE06 on the channel's crystal (4 atoms): 11 s on 16 vCPUs (Intel Xeon).", "melt, quench and vibrations of the glass with PET-MAD, 6 runs (99 atoms): 2,165 to 2,662 s each on 4 vCPUs (AMD EPYC).", "r²SCAN relaxation of the glass in the DFT code, 6 runs (99 atoms): 220 to 356 s each on 16 vCPUs (AMD EPYC, Intel Xeon).", "levels of the glass in the DFT code, once with HSE06 and twice with dielectric-dependent PBE0, 6 runs (99 atoms): 298 to 608 s each on 16 vCPUs (Intel Xeon).", "melt and quench of the insulator on the channel with PET-MAD, 10 runs (289 atoms): 1,071 to 1,957 s each on 16 vCPUs (AMD EPYC).", "r²SCAN relaxation of the stack in the DFT code, 10 runs (379 atoms): 450 to 941 s each on 16 vCPUs (Intel Xeon)."]}